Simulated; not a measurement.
{"formula": "Ca3Zn8Sn3", "space_group": "Immm", "property": "relaxed structure and formation energy", "method": {"name": "r²SCAN", "program": "dft", "known_error": "On alloys and other crystals with few anions or none in our tests, it missed measured formation enthalpies by 0.05 eV per atom and volumes by 1.5% on average. Its competing phases and elements may have used any of our builds. Put on one zero, their energies agreed within 0.13 meV per atom in nine of ten, but about one magnetic run in fifty ended in another state."}, "notes": ["A learned potential took the relaxation's first steps, and DFT finished it. No distortion of lower symmetry was looked for, except any that an order of spins or orbitals brings, so the crystal may be unstable against one.", "The values with spin–orbit coupling rest on a further run, with no atom moved. All the others leave it out.", "The hull is built from a list of measured and predicted phases of these elements, in the same method. Most of those were relaxed by a learned potential and then loosely by DFT, which in a few left the potential's cell as it was.", "The states at the Fermi level are averaged over about 0.1 eV.", "A label such as Ca1 counts that element's sites, in the structure's order.", "The formation energy is relative to fcc Ca, hcp Zn and grey Sn.", "Our list of phases has no other structure of this formula, so none was compared.", "r²SCAN puts grey tin, the reference for Sn, about 0.1 eV per atom too far below white tin, the metal (against the real difference in Mehl et al., arXiv:2010.07168). So a metal's formation energy can be about 0.1 eV too high for each Sn atom, as our fit to measured intermetallics also finds, with a wide scatter. That changes its energy above the hull only where elemental Sn is a competing phase."], "structure": {"cell": {"a": 4.305, "b": 10.303, "c": 12.984}, "sites": [["Ca", "2a", 0, 0, 0], ["Ca", "4i", 0, 0, 0.3109], ["Zn", "8l", 0, 0.2567, 0.1635], ["Zn", "8l", 0, 0.3796, 0.3326], ["Sn", "2d", 0.5, 0, 0.5], ["Sn", "4h", 0, 0.2271, 0.5]], "relaxed_in": "r²SCAN", "before_relaxation": {"source": "a calculated one from the Alexandria database", "space_group": "Immm", "cell": {"a": 4.419, "b": 10.29, "c": 13.093}, "sites": [["Ca", "2a", 0, 0, 0], ["Ca", "4i", 0, 0, 0.3092], ["Zn", "8l", 0, 0.2572, 0.1571], ["Zn", "8l", 0, 0.3781, 0.3303], ["Sn", "2d", 0.5, 0, 0.5], ["Sn", "4h", 0, 0.224, 0.5]]}}, "values": {"formation_energy_eV_per_atom": -0.298, "energy_above_hull_meV_per_atom": 110, "cohesive_energy_eV_per_atom": 2.28, "band_gap_eV": 0.0, "states_at_fermi_level_per_eV_per_atom": 0.35, "unenhanced_sommerfeld_coefficient_mJ_per_K2_per_mol_of_atoms": 0.83, "density_g_per_cm3": 5.76, "volume_Å3_per_atom": 20.57, "magnetic_order": "none", "formation_energy_with_spin_orbit_eV_per_atom": -0.297, "band_gap_with_spin_orbit_eV": 0.0, "states_at_fermi_level_with_spin_orbit_per_eV_per_atom": 0.35, "dimensions_of_bonding": 3, "is_polar": false, "nearest_neighbours_Å": {"Zn–Zn": 2.48, "Zn–Sn": 2.68, "Ca–Zn": 3.11, "Sn–Sn": 3.18}, "neighbours": {"Ca1": "12 Zn (8 at 3.30 and 4 at 3.39 Å) and 4 Sn at 3.54 Å", "Ca2": "10 Zn (4 at 3.11, 2 at 3.26 and 4 at 3.32 Å) and 4 Sn (2 at 3.27 and 2 at 3.39 Å)", "Zn1": "5 Zn (1 at 2.53, 2 at 2.57 and 2 at 3.11 Å), 3 Sn (2 at 3.03 and 1 at 3.29 Å) and 4 Ca (1 at 3.26, 2 at 3.32 and 1 at 3.39 Å) [distorted cuboctahedron]", "Zn2": "4 Zn (1 at 2.48, 1 at 2.53 and 2 at 2.57 Å), 1 Sn at 2.68 Å and 4 Ca (2 at 3.11 and 2 at 3.30 Å)", "Sn1": "4 Sn at 3.18 Å, 4 Ca at 3.27 Å and 4 Zn at 3.29 Å", "Sn2": "6 Zn (2 at 2.68 and 4 at 3.03 Å, the nearest two 108° apart), 2 Sn at 3.18 Å and 4 Ca (2 at 3.39 and 2 at 3.54 Å) [distorted cuboctahedron]"}, "lowest_mixture_of_other_formulas": [{"formula": "CaZnSn", "space_group": "P6_3mc", "share_of_atoms": 0.552, "formation_energy_eV_per_atom": -0.59, "structure_is_from": "the Materials Project"}, {"formula": "Ca4Zn51", "space_group": "R-3", "share_of_atoms": 0.418, "formation_energy_eV_per_atom": -0.196, "structure_is_from": "the Materials Project"}, {"formula": "Sn", "share_of_atoms": 0.03}], "energy_above_that_mixture_meV_per_atom": 110}, "notes_on_the_results": {"notes": ["No lower state came from starting with parallel spins."]}, "run_times": {"relaxation_and_ground_state": ["The learned potential PET-MAD, first guess at the structure, which DFT may not use (14 atoms): 16 s on 4 vCPUs (Intel Xeon).", "r²SCAN single point, 2 runs (14 atoms): 11 s (135 k-points, light settings) and 12 s (40 k-points, spin-polarised) on 4 vCPUs (AMD EPYC).", "r²SCAN single point, 3 runs (14 atoms): from 8 s (135 k-points, spin-polarised, light settings) to 20 s (324 k-points) on 16 vCPUs (Intel Xeon), summing to 38 s.", "r²SCAN relaxation, 2 runs (14 atoms): 20 s (135 k-points, 5 steps) and 20 s (324 k-points, 4 steps) on 16 vCPUs (Intel Xeon).", "r²SCAN single point with band energies (14 atoms, 160 k-points, bands at 148 k-points): 32 s on 16 vCPUs (Intel Xeon).", "r²SCAN single point with density of states (14 atoms, 81 k-points, 648-point k-mesh for the density of states): 17 s on 16 vCPUs (Intel Xeon).", "r²SCAN+SOC single point with density of states (14 atoms, 81 k-points, 648-point k-mesh for the density of states): 49 s on 16 vCPUs (Intel Xeon).", "Together these used 50 vCPU-minutes."]}}